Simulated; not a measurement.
{"formula": "CsYSeS", "space_group": "P-3m1", "property": "band gap", "method": {"name": "HSE06, without phonons or spin–orbit coupling, but for the values that name the coupling", "program": "dft", "known_error": "In our tests on 150 semiconductors to which it gave 1 to 4 eV, HSE06 missed the measured gap by 0.3 eV on average, and was up to about 1 eV too narrow in ionic ones."}, "notes": ["The change that spin–orbit coupling makes to the gap is from HSE06 made self-consistent with it.", "In our tests on 16 gaps under 4 eV, HSE06 with the coupling was 0.2 eV narrower than measured on average, and it can be 1 eV narrower in an ionic crystal."], "values": {"band_gap_eV": 2.56, "gap_type": "indirect", "valence_top_at": "Γ", "conduction_bottom_at": "M", "least_direct_gap_eV": 3.41, "least_direct_gap_at": "M", "band_gap_with_spin_orbit_eV": 2.41, "least_direct_gap_with_spin_orbit_eV": 3.31}, "structure": {"cell": {"a": 4.135, "c": 16.308}, "sites": [["Cs", "2d", "1/3", "2/3", 0.2428], ["Y", "1a", 0, 0, 0], ["Y", "1b", 0, 0, 0.5], ["Se", "2d", "1/3", "2/3", 0.5973], ["S", "2d", "1/3", "2/3", 0.9117]], "relaxed_in": "r²SCAN+rVV10", "starting_structure": "a calculated one from the Open Quantum Materials Database"}, "ground_state": {"method": "r²SCAN+rVV10", "program": "dft", "energy_above_hull_meV_per_atom": 4, "band_gap_eV": 2.06, "magnetic_order": "none"}, "run_times": {"this_property": ["HSE06 single point (8 atoms, 72 k-points): 26 s on 16 vCPUs (Intel Xeon).", "r²SCAN+SOC single point with band energies (8 atoms, 36 k-points, with a search for the band edges over many further k-points): 10 s on 16 vCPUs (Intel Xeon).", "HSE06 single point with band energies (8 atoms, 36 k-points, bands at 2 k-points): 22 s on 16 vCPUs (Intel Xeon).", "HSE06+SOC single point (8 atoms, 36 k-points): 91 s on 16 vCPUs (Intel Xeon).", "r²SCAN single point, 2 runs (8 atoms): 6 s (72 k-points) and 12 s (225 k-points) on 4 vCPUs (Intel Xeon).", "r²SCAN single point with band energies, 2 runs (8 atoms, 72 k-points): 9 s (bands at 11 k-points) and 15 s (bands at 59 k-points) on 4 vCPUs (Intel Xeon).", "Together these used 43 vCPU-minutes."]}}